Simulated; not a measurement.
{"material": "amorphous SiO₂/largely crystalline HfO₂ with an oxide layer of Ga", "family": "dipole layers between amorphous silica and largely crystalline hafnia", "design": {"dopant": "Ga", "codopant": null, "share": 50}, "added_cations_1e14_per_cm2": {"Ga": 7.26}, "method": "Learned potentials made this structure. NEP89 quenched the two films, and PET-MAD relaxed them, and then, with every mass set to 25 u, melted the middle of the stack at 5000 K, held it at 3200 K for 4.5 ps, cooled it to 1400 K in 9 ps and then to 100 K, and relaxed it. r²SCAN at 500 eV (PAW, Γ point, dipole correction) then relaxed it for up to 12 steps, towards 0.12 eV/Å. Atoms tagged 0 stayed where the potentials put them, and those tagged 2 moved as one body. The undoped stacks' and crystalline oxides' values were calculated beforehand in the DFT code, with the same PAW files. A threshold shift is the vacuum step of a blank, which is the same stack with a layer of HfO₂, less this stack's.", "check_against_measurements": "This method missed its check: for six elements, differences between mean shifts were 0.32 V off, where 0.25 was allowed and predicting no change gives 0.44. That supports a large change's direction, and not its size. The other quantities are unchecked. No measured shift was compared for Ga.", "limits": "There is no silicon channel, gate metal or fixed charge, and the layer was put at the interface by hand. The potentials have no explicit long-range electrostatics. PET-MAD's energies favour large dipoles more than r²SCAN's do, so it probably exaggerates differences between layers. The slab's free faces can set its gap. The melt's height is fixed by an assumed volume for each oxide, which the added thickness mostly repeats.", "note": "This is one small glass. Its step scatters from glass to glass by 0.6 to 1.2 V, depending on the layer, so only the mean of many is a prediction. A state's shares are as the DFT code divides it among the atoms, and another division would give other shares.", "zero_of_the_shifts": "The blank only adds HfO₂ to HfO₂, which should shift nothing, yet its vacuum step lies 0.26 ± 0.05 V from that of the stack with no layer, for an unknown cause. So the zero of these shifts is unsure by about that much, and those from the blank were mostly more negative than the measured ones.", "threshold_shift_of_all_cells_V": {"mean": 0.137, "standard_error": 0.067, "cells": 128, "mean_from_the_stack_with_no_layer": 0.402}, "r2SCAN": {"vacuum_step_hafnia_less_silica_eV": -0.959, "slab_gap_eV": 4.02, "highest_filled_state_shares": {"O": 0.95, "Si": 0.0, "Hf": 0.03, "Ga": 0.02}, "lowest_empty_state_shares": {"O": 0.58, "Si": 0.05, "Hf": 0.11, "Ga": 0.25}, "threshold_shift_V": 0.008, "largest_force_left_eV_per_angstrom": 0.095, "dopants": {"Ga": {"effective_coordination_number": 4.48, "oxygen_bond_angstrom": 1.9, "share_of_its_oxygens_on_Si": 0.25, "share_of_its_oxygens_on_Hf": 0.86}}, "Si_O_Si_bridges": 42, "oxygens_on_one_Si": 12, "O_O_bonds": 0}, "structure_from_the_learned_potentials": {"cell_angstrom": [10.5, 10.5, 28.0], "elements": "O O O O Si O O Si O O O Si O O Si O O Si O O O O O O O O O O Si O Si O Si O O Si O Si O O O O Si O Si O O Si O O Si Si Si O O Si O O O O O Si Si O Si Si O Si Si Si O O O O O O O O O O Hf Hf Hf Hf Hf O Hf O O Hf Hf O O O O O O O O Hf O O O Hf Hf O Hf O O Hf Hf O Hf O O Hf O O O O O O Hf O O Hf Hf Hf O O Hf Hf Hf O Hf O O O O O O O O O O O O Ga O O Ga Ga Ga O O Ga Ga O Ga Ga O O O O", "tags": "01000010101100001000110010110110011101110110101010101000111111100011011021212121222121112212122222112212122111122221211112211211211122221111122111111111111111111111", "positions_angstrom": [[1.927, 1.31, 7.445], [6.618, 5.982, 12.19], [3.949, 4.829, 5.674], [0.362, 1.265, 5.324], [1.901, 1.433, 5.812], [4.692, 8.739, 5.19], [9.381, 5.117, 15.466], [2.369, 4.428, 5.804], [10.38, 3.461, 11.828], [0.579, 6.617, 7.248], [8.873, 5.678, 11.079], [1.114, 7.774, 15.415], [9.398, 4.539, 7.025], [5.057, 4.369, 7.875], [8.849, 8.543, 5.87], [2.846, 0.21, 5.298], [0.596, 9.851, 12.32], [0.757, 1.27, 8.561], [10.086, 7.746, 5.148], [2.122, 8.178, 5.669], [9.044, 1.318, 11.797], [10.452, 7.713, 14.265], [7.41, 8.107, 5.237], [7.438, 3.297, 8.25], [5.497, 2.614, 9.868], [5.612, 6.641, 6.483], [4.666, 8.123, 9.552], [2.812, 9.337, 11.043], [5.364, 5.053, 6.444], [0.877, 6.188, 11.633], [2.321, 5.51, 11.813], [6.166, 9.104, 7.308], [8.04, 3.655, 6.773], [1.76, 1.543, 11.472], [0.204, 5.154, 9.356], [8.727, 8.327, 9.12], [9.86, 1.13, 7.757], [9.299, 2.621, 12.729], [4.339, 1.278, 11.671], [0.656, 2.652, 9.375], [2.357, 2.89, 5.25], [8.578, 9.817, 9.793], [7.353, 6.085, 10.73], [6.804, 4.389, 5.963], [1.068, 2.922, 10.884], [1.598, 4.3, 7.259], [5.003, 8.441, 12.23], [5.981, 8.136, 6.0], [6.739, 0.562, 11.163], [1.528, 5.65, 5.049], [5.401, 1.104, 10.474], [9.491, 1.085, 6.17], [6.094, 3.795, 8.982], [8.904, 10.156, 5.718], [3.611, 9.394, 7.496], [0.962, 7.053, 5.73], [2.347, 3.972, 11.05], [10.074, 7.667, 9.78], [7.491, 7.422, 9.769], [0.977, 0.052, 9.621], [6.502, 5.033, 9.894], [8.217, 10.458, 11.294], [3.95, 8.154, 11.039], [8.875, 8.168, 7.444], [4.966, 9.235, 8.387], [0.256, 5.11, 7.763], [3.366, 6.612, 11.264], [10.257, 6.227, 10.483], [3.306, 9.262, 5.896], [1.532, 10.351, 11.158], [5.101, 0.137, 9.21], [8.444, 2.309, 5.95], [2.583, 6.638, 22.889], [2.639, 0.271, 19.295], [2.579, 1.388, 22.892], [2.07, 9.051, 15.631], [6.081, 9.078, 22.947], [8.156, 3.51, 17.552], [4.328, 1.428, 20.937], [2.359, 1.798, 14.171], [9.582, 5.266, 21.417], [4.331, 2.681, 22.522], [0.832, 7.93, 22.519], [7.862, 1.833, 18.856], [7.83, 7.931, 22.519], [7.752, 8.626, 16.826], [0.569, 6.976, 18.798], [7.56, 6.123, 17.304], [7.83, 1.43, 20.937], [0.831, 2.68, 22.52], [0.816, 1.494, 18.813], [2.582, 9.078, 22.951], [0.828, 5.208, 17.743], [0.833, 4.152, 21.131], [0.827, 1.429, 20.935], [2.581, 3.829, 22.949], [9.58, 6.635, 22.889], [7.828, 6.68, 20.935], [4.517, 8.3, 17.315], [8.66, 3.379, 15.509], [6.079, 6.637, 22.889], [9.581, 3.826, 22.943], [9.41, 8.136, 18.865], [2.583, 0.016, 21.422], [9.424, 9.781, 17.241], [6.081, 1.388, 22.892], [6.081, 5.267, 21.418], [7.483, 7.497, 14.329], [9.416, 5.603, 19.325], [4.448, 6.768, 18.759], [6.15, 9.502, 17.719], [7.831, 9.403, 21.131], [6.081, 0.017, 21.422], [9.582, 9.075, 22.943], [6.082, 3.828, 22.946], [3.557, 5.255, 15.073], [4.329, 6.678, 20.932], [4.34, 5.298, 17.14], [6.26, 8.056, 19.093], [2.585, 2.708, 18.549], [9.769, 2.784, 19.296], [4.331, 4.151, 21.132], [4.331, 7.929, 22.519], [2.499, 3.761, 15.987], [2.152, 6.538, 15.379], [7.831, 2.681, 22.52], [3.372, 2.603, 12.756], [8.614, 7.005, 15.76], [4.331, 9.401, 21.133], [2.828, 5.505, 19.314], [4.35, 1.633, 18.847], [2.781, 9.545, 17.426], [9.583, 0.016, 21.42], [0.835, 9.403, 21.133], [2.581, 5.266, 21.419], [7.83, 4.153, 21.13], [7.763, 0.591, 17.312], [7.984, 3.424, 13.342], [5.901, 2.846, 18.407], [9.512, 0.342, 19.201], [0.9, 0.017, 17.458], [9.581, 1.384, 22.892], [0.83, 6.677, 20.935], [2.324, 7.968, 18.589], [9.612, 10.057, 15.287], [4.832, 3.527, 13.646], [10.032, 2.401, 14.196], [9.831, 4.203, 18.135], [6.103, 0.36, 19.317], [2.624, 4.856, 13.255], [2.552, 4.414, 17.795], [6.035, 7.41, 13.274], [1.207, 2.521, 15.346], [5.99, 5.463, 19.247], [8.386, 9.362, 12.45], [7.85, 6.97, 19.013], [6.378, 4.557, 17.504], [4.429, 0.345, 17.303], [9.842, 9.383, 13.593], [6.336, 4.55, 13.742], [0.052, 7.704, 16.734], [0.024, 2.589, 16.774], [5.196, 6.082, 14.293], [6.73, 4.079, 15.559]]}, "structure_after_r2SCAN": {"cell_angstrom": [10.5, 10.5, 28.0], "elements": "O O O O Si O O Si O O O Si O O Si O O Si O O O O O O O O O O Si O Si O Si O O Si O Si O O O O Si O Si O O Si O O Si Si Si O O Si O O O O O Si Si O Si Si O Si Si Si O O O O O O O O O O Hf Hf Hf Hf Hf O Hf O O Hf Hf O O O O O O O O Hf O O O Hf Hf O Hf O O Hf Hf O Hf O O Hf O O O O O O Hf O O Hf Hf Hf O O Hf Hf Hf O Hf O O O O O O O O O O O O Ga O O Ga Ga Ga O O Ga Ga O Ga Ga O O O O", "tags": "01000010101100001000110010110110011101110110101010101000111111100011011021212121222121112212122222112212122111122221211112211211211122221111122111111111111111111111", "positions_angstrom": [[1.927, 1.31, 7.445], [6.702, 6.092, 12.116], [3.949, 4.829, 5.674], [0.362, 1.265, 5.324], [1.901, 1.433, 5.812], [4.692, 8.739, 5.19], [9.599, 5.365, 15.22], [2.369, 4.428, 5.804], [10.613, 3.606, 11.715], [0.579, 6.617, 7.248], [8.942, 5.747, 11.054], [1.327, 8.017, 15.154], [9.398, 4.539, 7.025], [5.057, 4.369, 7.875], [8.849, 8.543, 5.87], [2.846, 0.21, 5.298], [0.843, 10.107, 12.328], [0.757, 1.27, 8.561], [10.086, 7.746, 5.148], [2.122, 8.178, 5.669], [9.244, 1.487, 11.601], [10.616, 7.927, 14.054], [7.41, 8.107, 5.237], [7.438, 3.297, 8.25], [5.436, 2.663, 9.849], [5.612, 6.641, 6.483], [4.721, 8.09, 9.506], [2.938, 9.426, 10.941], [5.364, 5.053, 6.444], [0.99, 6.295, 11.553], [2.423, 5.583, 11.701], [6.166, 9.104, 7.308], [8.04, 3.655, 6.773], [2.009, 1.697, 11.284], [0.227, 5.187, 9.348], [8.78, 8.383, 9.092], [9.86, 1.13, 7.757], [9.493, 2.773, 12.565], [4.512, 1.231, 11.716], [0.679, 2.693, 9.295], [2.357, 2.89, 5.25], [8.658, 9.903, 9.666], [7.429, 6.14, 10.663], [6.804, 4.389, 5.963], [1.254, 3.062, 10.725], [1.598, 4.3, 7.259], [5.15, 8.604, 12.123], [5.981, 8.136, 6.0], [6.924, 0.768, 11.009], [1.528, 5.65, 5.049], [5.484, 1.138, 10.443], [9.491, 1.085, 6.17], [6.103, 3.821, 8.979], [8.904, 10.156, 5.718], [3.611, 9.394, 7.496], [0.962, 7.053, 5.73], [2.497, 4.146, 10.8], [10.125, 7.732, 9.756], [7.544, 7.486, 9.735], [1.012, 0.085, 9.622], [6.581, 5.054, 9.866], [8.381, 10.633, 11.137], [4.056, 8.237, 11.003], [8.875, 8.168, 7.444], [4.966, 9.235, 8.387], [0.256, 5.11, 7.763], [3.49, 6.716, 11.299], [10.324, 6.295, 10.457], [3.306, 9.262, 5.896], [1.718, 10.492, 11.097], [5.136, 0.127, 9.224], [8.444, 2.309, 5.95], [2.829, 6.976, 22.604], [2.894, 0.573, 18.999], [2.825, 1.726, 22.606], [2.303, 9.279, 15.342], [6.327, 9.416, 22.662], [8.391, 3.82, 17.325], [4.574, 1.766, 20.652], [2.565, 1.897, 14.061], [9.828, 5.605, 21.132], [4.578, 3.019, 22.236], [1.078, 8.268, 22.234], [8.102, 2.136, 18.586], [8.076, 8.269, 22.234], [8.008, 8.9, 16.577], [0.849, 7.259, 18.521], [7.81, 6.408, 17.06], [8.076, 1.769, 20.651], [1.078, 3.018, 22.235], [1.056, 1.817, 18.535], [2.828, 9.416, 22.666], [1.069, 5.485, 17.472], [1.079, 4.49, 20.846], [1.073, 1.767, 20.65], [2.828, 4.167, 22.664], [9.826, 6.973, 22.604], [8.075, 7.018, 20.649], [4.767, 8.597, 17.022], [8.882, 3.628, 15.295], [6.326, 6.975, 22.604], [9.828, 4.164, 22.657], [9.682, 8.449, 18.614], [2.83, 0.355, 21.137], [9.672, 10.061, 17.03], [6.327, 1.726, 22.606], [6.327, 5.605, 21.133], [7.681, 7.716, 14.113], [9.669, 5.927, 19.048], [4.669, 7.093, 18.472], [6.396, 9.801, 17.429], [8.077, 9.741, 20.846], [6.327, 0.355, 21.136], [9.828, 9.413, 22.657], [6.328, 4.167, 22.661], [3.7, 5.434, 14.852], [4.575, 7.016, 20.647], [4.497, 5.578, 16.893], [6.501, 8.37, 18.808], [2.828, 3.023, 18.342], [10.009, 3.096, 19.065], [4.577, 4.489, 20.847], [4.577, 8.267, 22.234], [2.697, 3.937, 15.788], [2.326, 6.756, 15.063], [8.078, 3.019, 22.235], [3.566, 2.679, 12.649], [8.862, 7.261, 15.514], [4.577, 9.739, 20.847], [3.019, 5.862, 19.046], [4.591, 1.92, 18.56], [3.023, 9.853, 17.117], [9.829, 0.354, 21.134], [1.081, 9.741, 20.848], [2.828, 5.604, 21.134], [8.077, 4.491, 20.845], [8.009, 0.888, 17.05], [8.177, 3.573, 13.156], [6.132, 3.15, 18.132], [9.764, 0.66, 18.92], [1.156, 0.333, 17.166], [9.828, 1.722, 22.607], [1.076, 7.016, 20.65], [2.582, 8.292, 18.3], [9.822, 10.325, 15.086], [5.011, 3.691, 13.452], [10.236, 2.572, 14.028], [10.069, 4.504, 17.896], [6.336, 0.673, 19.028], [2.708, 4.844, 13.103], [2.79, 4.703, 17.568], [6.181, 7.585, 13.169], [1.4, 2.701, 15.162], [6.201, 5.776, 18.961], [8.57, 9.556, 12.294], [8.107, 7.309, 18.738], [6.622, 4.854, 17.273], [4.668, 0.648, 17.0], [9.999, 9.608, 13.44], [6.497, 4.731, 13.575], [0.309, 7.96, 16.495], [0.225, 2.853, 16.579], [5.346, 6.279, 14.175], [6.943, 4.318, 15.356]]}, "run_times": ["melt and quench of 2 cells with the learned potential PET-MAD, 64 runs (164 atoms): 2,658 to 6,344 s each on 4 vCPUs (AMD EPYC, Intel Xeon).", "r²SCAN relaxation, 128 runs (164 atoms): 89 to 1,094 s each on 16 vCPUs (AMD EPYC, Intel Xeon).", "HSE06 single point, 4 runs (164 atoms): 358 to 728 s each on 16 vCPUs (AMD EPYC, Intel Xeon)."]}